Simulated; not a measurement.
{"formula": "CdZnTe2", "space_group": "P-4m2", "property": "point defect", "of": {"defect": "interstitial H"}, "method": {"name": "r²SCAN+rVV10 supercell at one k-point, searched from several starting structures in PBEsol, corrected for its size, and set against HSE06's band edges", "program": "VASP 6.6.1, with our DFT code for the band edges and the permittivity, and pydefect 0.10.1 for the correction", "known_error": "Hydrogen's levels were 0.07 eV from measured ones on average in eight semiconductors; formation energies were 0.5 eV off for Schottky and Frenkel pairs, nearly all in halides, and a like calculation of neutral oxygen vacancies was 0.8 eV off."}, "notes": ["Charges from +1 to −1 were calculated, in a supercell of 48 atoms whose images lie 11.8 Å apart. There, at one mean-value k-point, away from Γ, VASP relaxed ten defect structures with PBEsol, and then, with r²SCAN+rVV10, the best at each charge that the defect held. A relaxation stops, often at its first step in the second functional, once it is predicted to gain under 4 meV more in the first or 8 meV in the second, and that gain is counted. One that runs out of steps may have up to 50 meV left. The size correction (after Kumagai and Oba) uses a static permittivity of 10.4 to 10.6 by axis.", "H₂ is taken as no richer than at 1000 K and 1 bar, and all else is at 0 K.", "Only its likeliest places were calculated, so a lower one may have been missed. Only the nearest neighbours are listed, so longer bonds may be left out.", "The remaining notes are on the crystal's structure and ground state.", "The gap in r²SCAN+rVV10 is typically 20 to 30% too narrow, by our tests.", "With spin–orbit coupling a gap in r²SCAN+rVV10 is usually too narrow, so it needn't be nearer the real one than the gap without."], "structure": {"cell": {"a": 4.436, "c": 6.346}, "sites": [["Cd", "1a", 0, 0, 0], ["Zn", "1c", 0.5, 0.5, 0.5], ["Te", "2g", 0, 0.5, 0.2705]], "relaxed_in": "r²SCAN+rVV10", "starting_structure": "an ordered model of a disordered alloy, made by putting other elements into a structure from the Materials Project or the Crystallography Open Database and relaxing it with the learned potential PET-OMat"}, "values": {"host_band_gap_eV": 1.82, "stable_charges": [1, -1], "transition_levels": [{"charges": "+1/-1", "above_valence_band_eV": 0.96, "below_conduction_band_eV": 0.86}], "formation_energy_with_fermi_level_at_valence_band_top_eV": {"+1": 1.19, "-1": 3.11}, "formation_energy_with_fermi_level_in_mid_gap_eV": 2.1, "growth_for_these_energies": {"favours_the_defect": "most", "chemical_potentials_from_elements_at_0_K_eV": {"H": -0.71}, "in_equilibrium_with": ["H₂ gas at 1000 K and 1 bar"]}}, "ground_state": {"method": "r²SCAN+rVV10", "program": "our DFT code", "energy_above_hull_meV_per_atom": 12, "magnetic_order": "none"}, "notes_on_the_results": {"notes": ["Aligned by the mean electrostatic potential, HSE06's valence-band top lies 0.24 eV below r²SCAN+rVV10's, and its conduction-band bottom 0.21 eV above r²SCAN+rVV10's, whose gap is 1.37 eV with the supercell's settings. These values leave out spin–orbit coupling, which narrows the ground state's gap by 0.27 eV. Unless it is said below, a deep level stays put while those edges move, so its depth changes by that edge's shift.", "The level (+1/−1) takes more than one electron at once (negative U), and there the charge 0 lies 0.29 eV higher with its electron self-trapped (and its self-interaction taken out).", "At a charge of +1, it has 1 Te at 1.70 Å and 1 Zn at 2.06 Å. At a charge of −1, it has 1 Zn at 1.62 Å, and one Zn atom has moved 1.3 Å towards it.", "The following capture's numbers are only for information, and aren't settled, since one of its two states is never stable. At a charge of 0 the defect can capture a hole from the valence-band top, which frees 1.25 eV. The atoms then move, by 4.4 amu^½ Å in mass-weighted distance, and give 0.62 eV to phonons, so the emission peaks at 0.62 eV. Of that relaxation, 0.06 eV is the correction for the cell's size, mostly for the ions' polarisation beyond it. The motion and its forces are only those within the cell. By the forces that set off that motion, the phonons' mean energy is 123 meV, and so the Huang–Rhys factor is 5.1. That makes the band 0.65 eV wide at half its height in the cold, and 0.66 eV at 300 K. The two states' parabolas cross 0.16 eV up, which is the classical barrier to capture without light. Any error in HSE06's gap passes into these energies. This capture is at the level (+1/0), 1.25 eV above the valence-band top and 0.57 eV below the conduction-band bottom. That isn't among the levels above, since the state at a charge of 0 misses being stable by 0.29 eV where it comes nearest. In that state the electron traps itself. 37% of its orbital is on one Te, with 18% on one Zn and 11% on one H nearby. The Te's bond to H, of 1.70 Å, lengthens by 0.30 Å, its bond to Zn, of 2.70 Å, shortens by 0.08 Å, and its 2 bonds to Cd, of 2.87 Å, shorten by 0.08 Å. The Te moves 0.21 Å relative to those neighbours.", "With the Fermi level at the valence-band top, the formation energy is 2.44 eV at a charge of 0. By these runs that charge is never stable.", "The remaining notes are on the crystal's structure and ground state.", "Another structure of this formula, one from the Materials Project in space group I-42d, lies 8 meV per atom below the crystal."]}, "run_times": {"this_property": ["Our DFT code, r²SCAN single point, 2 runs (4 atoms): 5 s (72 k-points) and 7 s (294 k-points) on 4 vCPUs (AMD EPYC).", "Our DFT code, r²SCAN single point with band energies, 3 runs (4 atoms): from 4 s (72 k-points, bands at 13 k-points) to 10 s (72 k-points, bands at 66 k-points) on 4 vCPUs (AMD EPYC), summing to 18 s.", "Our DFT code, HSE06 single point with band energies (4 atoms, 108 k-points, bands at 2 k-points): 22 s on 16 vCPUs (Intel Xeon).", "Our DFT code, r²SCAN DFPT Γ-point phonons, permittivity and Born charges with their ground state (4 atoms, 245 k-points, 700-point k-mesh for the density and further k-points of its own for the field's response): 1.8 min on 4 vCPUs (Intel Xeon Platinum 8375C).", "pydefect, finite-size charge corrections, 16 runs: 2 to 3 s each on 4 vCPUs, summing to 38 s.", "Its runs, timed or not, include those on the perfect crystal, and any on an element, but not those behind its hull of competing phases."]}}